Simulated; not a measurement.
{"formula": "VO2", "space_group": "P4/ncc", "property": "effective masses", "method": {"name": "r²SCAN+U without spin–orbit coupling or phonons, as the bare bands' conductivity masses, averaged over each edge's carriers at 300 K", "program": "The DFT code and BoltzTraP2 26.3.1"}, "notes": ["A carrier's mass is the harmonic mean over directions.", "The distance to the next band is the least at one k-point, among the states within 0.1 eV of the edge.", "The moments are held in their order, which a real crystal may have lost at 300 K. Another order, even of nearly the same energy, can halve or double a heavy mass.", "Values are capped at 50 mₑ. A heavier mass is only rough, and the interpolation's noise can make it far too light.", "These masses can depend strongly on the U, and with the same U two codes differed by a quarter in one of our tests. Real carriers in such a crystal may hop as small polarons, which are left out.", "The remaining notes are on the crystal's structure and ground state.", "r²SCAN+U can choose the wrong magnetic order, or give one to a crystal that really has none.", "A U can give moments to a compound with one d electron that really has none, as it does the metal SrVO₃, and VO₂, whose ions really pair."], "caution": "Some of these results are doubtful; see the notes after them.", "structure": {"origin_choice": 2, "cell": {"a": 8.463, "c": 7.63}, "sites": [["V", "16g", 0.0475, 0.7272, 0.1256], ["O", "16g", 0.0905, 0.0889, 0.3757], ["O", "16g", 0.0981, 0.744, 0.3756]], "relaxed_in": "r²SCAN+U (U = 1 eV on V)", "starting_structure": "a calculated one from the Materials Project"}, "values": {"electron_mass_mₑ": 4.2, "electron_masses_by_direction_mₑ": {"in the ab plane": 2.8, "along c": "over 50"}, "electron_density_of_states_mass_mₑ": 9.5, "effective_density_of_conduction_states_at_300_K_per_cm3": 7.3e+20, "conduction_bottom_at": "M", "distance_to_the_next_conduction_band_of_its_spin_eV": 0.0, "hole_mass_mₑ": 3.1, "hole_masses_by_direction_mₑ": {"in the ab plane": 7.3, "along c": 1.5}, "hole_density_of_states_mass_mₑ": 5.9, "effective_density_of_valence_states_at_300_K_per_cm3": 3.6e+20, "valence_top_at": "M", "distance_to_the_next_valence_band_of_its_spin_eV": 0.0}, "ground_state": {"method": "r²SCAN+U", "program": "dft", "energy_above_hull_meV_per_atom": 15, "magnetic_order": "antiferromagnetic"}, "notes_on_the_results": {"notes": ["Electrons, whose edge lies at M: 2.83 mₑ in the ab plane and over 650 along c, with a harmonic mean of 4.24. Their density-of-states mass, with all bands and valleys, is 9.46 mₑ. Two bands of one spin meet at the edge.", "Two bands of one spin meet at the valence top.", "The gap of these bands, 0.99 eV, is well under HSE06's, 2.47, but HSE06 can overstate the gaps of such compounds, so either may be the nearer.", "The remaining notes are on the crystal's structure and ground state.", "The crystal lies 15 meV per atom above another structure of this formula, one from our own calculations in space group P2_1/c.", "Another structure of this formula, a measured one (COD 3000344) in space group P2_1/c, lies 6 meV per atom below the crystal."], "on_the_method": {"known_error": "We have no test on magnets or on bands as narrow as its electrons' and holes', whose masses depend strongly on the functional and the U, and whose real carriers often hop as small polarons."}}, "run_times": {"this_property": ["r²SCAN+U single point with band energies, 8 runs (48 atoms, 72 k-points, spin-polarised): from 22 s (bands at 1 k-point) to 3.2 min (bands at 260 k-points) on 16 vCPUs (AMD EPYC), summing to 14 min.", "BoltzTraP2, band interpolation and Boltzmann transport (48 atoms, 20 bands, 380 irreducible k-points): 6 s on 4 vCPUs (AMD EPYC).", "Together these used 3.7 vCPU-hours."]}}